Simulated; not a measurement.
{"stack_from_the_bottom_up": "Mo(110) | CaSi2(11-20)", "subject": "The electrical resistance and the adhesion of a clean, sharp join of two conductors, as at the floor of a via in a chip's wiring.", "series": ["Sharp joins with Mo(110) (what changes is the other conductor, and with it the match of the lattices)", "Sharp joins with CaSi2(11-20) (what changes is the other conductor, and with it the match of the lattices)"], "method": {"structure": "Plane-wave PAW r²SCAN in our DFT code, at 0 K, with a smooth cutoff centred on 450 eV and no spin–orbit coupling. The slab has 80 atoms and 69 Å², with vacuum beyond it and a dipole correction. Its crystals share one plane lattice, at which each bulk was relaxed along the normal. Each lead's outer planes keep that bulk's spacing, and the upper ones move as one block. The rest was relaxed with 12 k-points in the plane and 0.2 eV of Gaussian smearing, without spin.", "search": "The learned potentials PET-MAD-XS and PET-MAD proposed forms, in 360 relaxations and short anneals. Those varied each crystal's translation and twin, and the number of each lead's atoms at its face (by whole formula units), which come from or go to its bulk. 2 of 2 independent searches ended within 0.01 J/m² of PET-MAD's lowest. r²SCAN relaxed 4 forms, and the lowest that kept both leads' crystals whole is given. The faces, their terminations and orientation, and the repeat were chosen, and not searched. The interfaces were kept sharp, so mixing and reaction weren't tried.", "resistance": "Landauer transmission at zero bias between two semi-infinite perfect crystals, from plane-wave PAW DFT in our DFT code, in r²SCAN, PBEsol and LAK (the meta-GGA of Lebeda, Aschebrock and Kümmel), all on one structure. The junction's potential comes from a slab of 166 atoms, with about 15 Å or more of each crystal, k-points that span 57 Å or more, Fermi–Dirac occupations at 300 K and no search for lower electronic states. Each crystal's potential comes from a bulk run of its own. The plane waves fade out smoothly around 450 eV in r²SCAN, 300 eV in PBEsol and 570 eV in LAK. The conductance per area, G, is averaged over the electrons' energies at 300 K, with the atoms at rest, and is summed over 72 inequivalent k-points in r²SCAN, on a fixed mesh of 14×10. With G₁ and G₂ the perfect crystals' ballistic conductances, the specific resistance is 1/G − (1/G₁ + 1/G₂)/2, a formula that takes the arriving electrons' directions to be randomised. 1 fΩ m² is 10⁻¹⁵ Ω m².", "adhesion": "The work of adhesion parts two materials. A bare lead is left with a perfect, pure face, for which any atoms come from or go to its bulk. Each half keeps the stack's plane lattice, and was shaken and relaxed by r²SCAN, with no search for reconstructions. The energies are single points with 26 k-points and 0.15 eV of smearing, extrapolated to none, each with a search for lower electronic states, which tries other magnetic orders in r²SCAN only. PBEsol and RPBE use r²SCAN's structures, scaled evenly to their own mean volume of the two leads."}, "checks_and_errors": {"resistance": "This method missed its lab check. On sharp joins of 27 pairs of elemental metals, the main method differed from the resistances measured in cold, mostly sputtered multilayers by a factor of 1.8 on average, with 16 too high, and several off by over threefold. A magnet counted by a quarter of the sum of its two spins' resistances. Without the 4 pairs that mix most in those samples the mean factor was 1.6. Where two pairs' measurements differ by over 75%, it ordered them rightly 83% of the time. Through a layer of h-BN it was many orders of magnitude under the one measurement, whose transferred sheet may not have been in clean contact. We found no usable measurement for a conducting liner, a residue or a compound's join. As a second code, SIESTA with TBtrans repeated 88 of our smaller junctions in PBEsol, on the same structures and by the same formula. Of those, 53 had a liner or residue, and 81 were drawn at random. It gave no result on 2 more. It hadn't finished 2 more. Our DFT code's whole resistance differed from SIESTA's by a median 1.9%, and by at most 17%.", "adhesion": "Works of adhesion missed our lab check, on 12 similar pairs, nearly all with Cu. Clean cells at 0 K differed from the measurements, most of which were made hot, by 99% of their size on average (10 too high).", "our_tests_of_these_stacks": "In 12 stacks, longer leads with refined k-points moved the resistance by under 4%, but by 9% through graphene. In eight, denser k-points moved the work by under 1%. Relaxing 4 Å more of each lead moved the work by up to 3%, and the resistance by up to 4% in six joins and by 5, 9 and 21% through three crystalline films. In 12 joins drawn at random, a search of twice the effort from another seed found a form over 0.01 J/m² lower once, by 0.02 J/m². Another orientation can change both values far more. ", "limits": "A real join is often rough, mixed or contaminated. A small repeat has no widely spaced misfit dislocations, and fixes the crystals' orientation and strain."}, "layers_in_r²SCAN": {"lower Mo": {"crystal": "bcc", "surface_cells": 10, "principal_strains_in_the_plane_percent": [-0.5, -1.3], "strain_along_the_normal_percent": 0.8}, "upper CaSi2": {"crystal": "space group R-3m", "surface_cells": 1, "principal_strains_in_the_plane_percent": [1.4, 0.5], "strain_along_the_normal_percent": -0.6, "least_angle_between_its_closest_rows_and_those_of_the_crystal_below_deg": 1}, "atoms_added_to_the_lower_and_the_upper_lead's_perfect_face": [0, 0]}, "resistance": {"by_method": {"r²SCAN": {"specific_resistance_fOhm_m2": 9.32, "conductance_per_fOhm_m2": 0.07822, "perfect_crystal's_ballistic_conductance_per_fOhm_m2": {"lower Mo": 1.19, "upper CaSi2": 0.164}, "percent_of_channels_reflected": {"lower Mo": 93.4, "upper CaSi2": 52.3}, "percent_that_must_reflect_for_want_of_a_channel_at_the_same_wavevector_of_this_cell": {"lower Mo": 86.0, "upper CaSi2": 0.0}, "change_in_the_resistance_on_every_other_k_point_percent": -3.1}, "PBEsol": {"specific_resistance_fOhm_m2": 6.47, "conductance_per_fOhm_m2": 0.1061, "perfect_crystal's_ballistic_conductance_per_fOhm_m2": {"lower Mo": 1.22, "upper CaSi2": 0.196}, "percent_of_channels_reflected": {"lower Mo": 91.3, "upper CaSi2": 46.0}, "percent_that_must_reflect_for_want_of_a_channel_at_the_same_wavevector_of_this_cell": {"lower Mo": 84.0, "upper CaSi2": 1.0}, "change_in_the_resistance_on_every_other_k_point_percent": -1.0}, "LAK": {"specific_resistance_fOhm_m2": 13.9, "conductance_per_fOhm_m2": 0.056, "perfect_crystal's_ballistic_conductance_per_fOhm_m2": {"lower Mo": 1.14, "upper CaSi2": 0.141}, "percent_of_channels_reflected": {"lower Mo": 95.1, "upper CaSi2": 60.2}, "percent_that_must_reflect_for_want_of_a_channel_at_the_same_wavevector_of_this_cell": {"lower Mo": 88.0, "upper CaSi2": 1.0}, "change_in_the_resistance_on_every_other_k_point_percent": -4.9}}, "range_across_methods_as_percent_of_their_mean": 74.8, "what_it_adds_to_a_via_of_10_by_10_nm_in_r²SCAN_ohm": 93.2, "specific_resistance_if_the_join_scattered_every_electron_at_random_from_r²SCAN's_leads_fOhm_m2": 3.47}, "adhesion": {"lower Mo | upper CaSi2": {"work_of_adhesion_J_m2": {"r²SCAN": 2.77, "PBEsol": 2.95, "RPBE": 2.31}, "work_functions_of_the_parted_faces_in_r²SCAN_eV": {"lower half": 4.57, "upper half": 3.7}}}, "with_copper_for_comparison": {"Cu(111) | Mo(110)": {"specific_resistance_fOhm_m2": {"r²SCAN": 1.46, "PBEsol": 1.39, "LAK": 1.53}, "work_of_adhesion_J_m2": {"r²SCAN": 3.58, "PBEsol": 3.82, "RPBE": 2.85}}, "Cu(111) | CaSi2(11-20)": {"specific_resistance_fOhm_m2": {"r²SCAN": 5.88, "PBEsol": 4.5, "LAK": 7.82}, "work_of_adhesion_J_m2": {"r²SCAN": 1.88, "PBEsol": 2.0, "RPBE": 1.35}}}, "bonds_and_charges_in_r²SCAN": {"lower Mo | upper CaSi2": {"spacing_of_the_two_first_layers_A": 2.15, "their_ranges_of_heights_A": [0.13, 0.71], "pairs_of_the_two_materials": {"Mo-Si": {"shortest_A": 2.51, "within_3.07_A": {"per_nm2": 17.4, "mean_A": 2.56}}, "Mo-Ca": {"shortest_A": 3.01, "within_3.48_A": {"per_nm2": 8.7, "mean_A": 3.14}}}, "atoms_at_the_interface": {"lower Mo": {"Mo": {"atoms": 10, "mean_bader_charge_e": 0.02, "mean_hirshfeld_moment_muB": 0.0}}, "upper CaSi2": {"Ca": {"atoms": 2, "mean_bader_charge_e": 1.3, "mean_hirshfeld_moment_muB": 0.0}, "Si": {"atoms": 4, "mean_bader_charge_e": -0.76, "mean_hirshfeld_moment_muB": 0.0}}}}, "the leads' deeper relaxed planes": {"lower Mo": {"Mo": {"atoms": 20, "mean_bader_charge_e": 0.02, "mean_hirshfeld_moment_muB": 0.0}}, "upper CaSi2": {"Ca": {"atoms": 4, "mean_bader_charge_e": 1.38, "mean_hirshfeld_moment_muB": 0.0}, "Si": {"atoms": 8, "mean_bader_charge_e": -0.69, "mean_hirshfeld_moment_muB": 0.01}}}, "net_bader_charge_e_per_nm2": {"lower Mo": 0.6, "upper CaSi2": -0.6}}, "notes": ["In r²SCAN, PBEsol and LAK: a crystal has few channels. ", "r²SCAN found moments of up to 0.4 μB in the stack and 0.4 μB in the upper half, counting the slab's far faces.", "RPBE found moments of up to 0.2 μB in the stack, counting the slab's far faces."], "structure": {"about": "The relaxed slab. Its first 20 atoms and its next 12 are perfect crystal, which the lower and the upper lead continue.", "cell_A": [[6.7841, 0.0, 0.0], [2.2011, 10.1649, 0.0], [0.0, 0.0, 33.0]], "atoms_A": [["Mo", 3.594, 4.066, 8.746], ["Mo", 6.088, 3.049, 8.746], ["Mo", 1.797, 2.033, 8.746], ["Mo", 4.291, 1.016, 8.746], ["Mo", 0.0, 0.0, 8.746], ["Mo", 4.695, 9.148, 8.746], ["Mo", 7.188, 8.132, 8.746], ["Mo", 2.898, 7.115, 8.746], ["Mo", 5.391, 6.099, 8.746], ["Mo", 1.101, 5.082, 8.746], ["Mo", 3.942, 2.541, 6.5], ["Mo", 6.436, 1.525, 6.5], ["Mo", 2.145, 0.508, 6.5], ["Mo", 6.84, 9.657, 6.5], ["Mo", 2.549, 8.64, 6.5], ["Mo", 5.043, 7.624, 6.5], ["Mo", 7.536, 6.607, 6.5], ["Mo", 3.246, 5.591, 6.5], ["Mo", 5.739, 4.574, 6.5], ["Mo", 1.449, 3.558, 6.5], ["Ca", 1.433, 6.005, 23.49], ["Ca", 1.48, 1.115, 23.49], ["Si", 5.972, 3.969, 23.49], ["Si", 3.724, 3.152, 23.49], ["Si", 3.683, 8.166, 23.49], ["Si", 8.215, 9.119, 23.49], ["Ca", 4.825, 6.005, 25.413], ["Ca", 4.872, 1.115, 25.413], ["Si", 2.58, 3.969, 25.413], ["Si", 7.116, 3.152, 25.413], ["Si", 7.075, 8.166, 25.413], ["Si", 4.823, 9.119, 25.413], ["Mo", 2.55, 8.641, 15.549], ["Mo", 5.046, 7.627, 15.427], ["Mo", 7.531, 6.587, 15.479], ["Mo", 3.227, 5.607, 15.444], ["Mo", 5.714, 4.592, 15.419], ["Mo", 1.449, 3.558, 15.529], ["Mo", 3.967, 2.523, 15.419], ["Mo", 6.455, 1.509, 15.444], ["Mo", 2.151, 0.529, 15.479], ["Mo", 6.836, 9.653, 15.429], ["Mo", 2.888, 7.125, 13.245], ["Mo", 5.39, 6.1, 13.209], ["Mo", 1.094, 5.078, 13.225], ["Mo", 3.581, 4.064, 13.238], ["Mo", 6.1, 3.052, 13.238], ["Mo", 1.804, 2.037, 13.225], ["Mo", 4.292, 1.015, 13.209], ["Mo", 0.009, -0.01, 13.245], ["Mo", 4.688, 9.149, 13.252], ["Mo", 7.195, 8.132, 13.252], ["Mo", 3.24, 5.594, 10.986], ["Mo", 5.731, 4.577, 10.993], ["Mo", 1.449, 3.558, 11.0], ["Mo", 3.951, 2.539, 10.993], ["Mo", 6.442, 1.522, 10.986], ["Mo", 2.139, 0.512, 10.986], ["Mo", 6.835, 9.658, 11.0], ["Mo", 2.549, 8.64, 11.006], ["Mo", 5.048, 7.622, 10.999], ["Mo", 7.543, 6.603, 10.986], ["Ca", 5.105, 6.16, 18.06], ["Ca", 4.581, 0.956, 18.061], ["Si", 3.19, 3.923, 17.352], ["Si", 6.493, 3.195, 17.351], ["Si", 7.437, 8.18, 17.428], ["Si", 4.453, 9.101, 17.426], ["Ca", 1.63, 5.852, 19.226], ["Ca", 1.273, 1.268, 19.219], ["Si", 6.008, 3.829, 19.6], ["Si", 3.68, 3.289, 19.6], ["Si", 3.688, 8.254, 19.639], ["Si", 8.204, 9.03, 19.639], ["Ca", 4.831, 5.976, 21.588], ["Ca", 4.862, 1.144, 21.589], ["Si", 2.566, 3.982, 21.548], ["Si", 7.127, 3.137, 21.546], ["Si", 7.061, 8.127, 21.559], ["Si", 4.834, 9.158, 21.556]]}, "run_times": ["r²SCAN relaxation of a bulk crystal, in our DFT code (1 atoms): 4 s on 8 vCPUs (AMD EPYC).", "r²SCAN relaxation of a bulk crystal, in our DFT code (6 atoms): 18 s on 16 vCPUs (AMD EPYC).", "r²SCAN relaxation of the bulk crystals on their common plane lattice, in our DFT code (6 atoms): 85 s on 16 vCPUs (AMD EPYC).", "search for the stack's forms with the learned potentials PET-MAD-XS and PET-MAD, 2 runs (80 atoms): 260 to 279 s each on 16 vCPUs (Intel Xeon).", "r²SCAN relaxation of the stack, in our DFT code, 4 runs (80 to 83 atoms): 458 to 1,241 s each on 16 vCPUs (Intel Xeon).", "r²SCAN single point of a strained bulk crystal, in our DFT code (6 atoms): 217 s on 16 vCPUs (Intel Xeon).", "r²SCAN single point, in our DFT code, 3 runs (30 to 80 atoms): 699 to 1,884 s each on 16 vCPUs (AMD EPYC, Intel Xeon).", "r²SCAN relaxation of one of the parted halves, in our DFT code, 2 runs (30 to 50 atoms): 64 to 168 s each on 16 vCPUs (AMD EPYC, Intel Xeon).", "PBEsol relaxation of a bulk crystal, in our DFT code (1 atoms): 6 s on 8 vCPUs (AMD EPYC).", "PBEsol relaxation of a bulk crystal, in our DFT code (6 atoms): 18 s on 16 vCPUs (AMD EPYC).", "PBEsol single point, in our DFT code, 2 runs (30 to 50 atoms): 48 to 253 s each on 16 vCPUs (AMD EPYC).", "RPBE relaxation of a bulk crystal, in our DFT code (1 atoms): 6 s on 8 vCPUs (AMD EPYC).", "RPBE relaxation of a bulk crystal, in our DFT code (6 atoms): 19 s on 16 vCPUs (AMD EPYC).", "RPBE single point, in our DFT code, 2 runs (30 to 50 atoms): 215 to 630 s each on 16 vCPUs (Intel Xeon).", "PBEsol single point, in our DFT code (80 atoms): 20 s on one H100.", "RPBE single point, in our DFT code (80 atoms): 20 s on one H100.", "r²SCAN transmission in our DFT code (166 atoms): 85 s on one H100.", "PBEsol transmission in our DFT code (166 atoms): 66 s on one H100.", "LAK transmission in our DFT code (166 atoms): 115 s on one H100."]}